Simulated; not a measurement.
{"formula": "TiCu3Zn4", "space_group": "P4/mmm", "property": "relaxed structure and formation energy", "method": {"name": "r²SCAN", "program": "dft", "known_error": "On alloys and other crystals with few anions or none in our tests, it missed measured formation enthalpies by 0.05 eV per atom and volumes by 1.5% on average. Its competing phases and elements may have used any of our builds. Put on one zero, their energies agreed within 0.13 meV per atom in nine of ten, but about one magnetic run in fifty ended in another state."}, "notes": ["A learned potential took the relaxation's first steps, and DFT finished it. No distortion of lower symmetry was looked for, except any that an order of spins or orbitals brings, so the crystal may be unstable against one.", "The hull is built from a list of measured and predicted phases of these elements, in the same method. Most of those were relaxed by a learned potential and then loosely by DFT, which in a few left the potential's cell as it was.", "In our tests the cohesive energies of 22 transition metals missed by 0.4 eV per atom on average, and a compound carries its elements' errors in proportion.", "The states at the Fermi level are averaged over about 0.1 eV.", "A label such as Cu1 counts that element's sites, in the structure's order.", "The formation energy is relative to ω-Ti (lower in r²SCAN than its usual form), fcc Cu and hcp Zn.", "Our list of phases has no other structure of this formula, so none was compared.", "r²SCAN can give a metal moments that are too large, or that the real one lacks, and can choose the wrong order."], "values": {"formation_energy_eV_per_atom": -0.113, "energy_above_hull_meV_per_atom": 57, "cohesive_energy_eV_per_atom": 2.89, "band_gap_eV": 0.0, "states_at_fermi_level_per_eV_per_atom": 0.35, "unenhanced_sommerfeld_coefficient_mJ_per_K2_per_mol_of_atoms": 0.82, "density_g_per_cm3": 7.83, "volume_Å3_per_atom": 13.26, "magnetic_order": "antiferromagnetic", "kind_of_order_is_decided_in_this_method": true, "net_moment_μB_per_formula_unit": 0.0, "dimensions_of_bonding": 3, "is_polar": false, "nearest_neighbours_Å": {"Cu–Zn": 2.54, "Ti–Zn": 2.67}, "neighbours": {"Ti": "8 Zn at 2.67 Å and 4 Cu at 2.79 Å [cuboctahedron]", "Cu1": "8 Zn at 2.54 Å and 4 Cu at 2.79 Å [cuboctahedron]", "Cu2": "8 Zn at 2.67 Å and 4 Ti at 2.79 Å [cuboctahedron]", "Cu3": "8 Zn at 2.54 Å and 4 Cu at 2.79 Å [cuboctahedron]", "Zn": "6 Cu (4 at 2.54 and 2 at 2.67 Å), 2 Ti at 2.67 Å and 4 Zn at 2.79 Å"}, "shortest_distances_of_other_pairs_Å": {"Ti–Ti": 3.95}, "lowest_mixture_of_other_formulas": [{"formula": "TiZn2", "space_group": "P6_3/mmc", "share_of_atoms": 0.375, "formation_energy_eV_per_atom": -0.29, "structure_is_from": "the Materials Project"}, {"formula": "Cu3Zn", "space_group": "Pm-3m", "share_of_atoms": 0.368, "formation_energy_eV_per_atom": -0.076, "structure_is_by_analogy": true}, {"formula": "Cu5Zn8", "space_group": "I-43m", "share_of_atoms": 0.257, "formation_energy_eV_per_atom": -0.126, "structure_is_from": "the Materials Project"}], "energy_above_that_mixture_meV_per_atom": 57}, "structure": {"cell": {"a": 3.952, "c": 6.791}, "sites": [["Ti", "1a", 0, 0, 0], ["Cu", "1b", 0, 0, 0.5], ["Cu", "1c", 0.5, 0.5, 0], ["Cu", "1d", 0.5, 0.5, 0.5], ["Zn", "4i", 0, 0.5, 0.2655]], "relaxed_in": "r²SCAN", "before_relaxation": {"source": "a calculated one from the Alexandria database", "space_group": "P4/mmm", "cell": {"a": 3.989, "c": 6.931}, "sites": [["Ti", "1a", 0, 0, 0], ["Cu", "1b", 0, 0, 0.5], ["Cu", "1c", 0.5, 0.5, 0], ["Cu", "1d", 0.5, 0.5, 0.5], ["Zn", "4i", 0, 0.5, 0.2628]]}}, "run_times": {"relaxation_and_ground_state": ["The learned potential PET-MAD, first guess at the structure, which DFT may not use (8 atoms): 20 s on 4 vCPUs (AMD EPYC).", "r²SCAN single point, 13 runs: from 7 s (8 atoms, 294 k-points, light settings) to 51 s (8 atoms, 968 k-points, spin-polarised) on 4 vCPUs (AMD EPYC), summing to 4.3 min.", "r²SCAN single point, 3 runs (16 atoms, spin-polarised): from 16 s (150 k-points, light settings) to 19 s (484 k-points) on 16 vCPUs (AMD EPYC), summing to 52 s.", "r²SCAN relaxation, 4 runs (spin-polarised): from 10 s (8 atoms, 384 k-points, 6 steps) to 38 s (16 atoms, 484 k-points, 5 steps) on 16 vCPUs (AMD EPYC), summing to 92 s.", "r²SCAN single point with band energies (16 atoms, 484 k-points, bands at 123 k-points, spin-polarised): 33 s on 16 vCPUs (AMD EPYC).", "Together these used 66 vCPU-minutes."]}}